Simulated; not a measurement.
{"formula": "NaHS3", "space_group": "P2_1", "property": "band gap", "method": {"name": "HSE06, without phonons or spin–orbit coupling, but for the values that name the coupling", "program": "dft", "known_error": "In our tests on 150 semiconductors to which it gave 1 to 4 eV, HSE06 missed the measured gap by 0.3 eV on average, and was up to about 1 eV too narrow in ionic ones."}, "notes": ["HSE06's band edges were sought on its k-mesh, at points where the ground state's bands lie at or near their edges, and where its own levels pointed to a narrower gap. So a place that symmetry doesn't fix is usually taken from those bands, and is only rough.", "Coordinates of k are in the reciprocal axes of the conventional cell."], "values": {"band_gap_eV": 2.75, "gap_type": "indirect", "valence_top_at": "near k = (0, 0, 0.27)", "conduction_bottom_at": "near k = (0.45, 0, 0.04)", "least_direct_gap_eV": 2.87, "least_direct_gap_at": "zone-boundary point k = (0, 0, 0.5)", "band_gap_with_spin_orbit_eV": 2.74}, "structure": {"cell": {"a": 4.736, "b": 9.595, "c": 4.62, "beta": 110.02}, "sites": [["Na", "2a", 0.2051, 0, 0.1305], ["H", "2a", 0.1452, 0.301, 0.4323], ["S", "2a", 0.0477, 0.7003, 0.5148], ["S", "2a", 0.398, 0.4384, 0.2655], ["S", "2a", 0.4305, 0.7615, 0.8706]], "relaxed_in": "r²SCAN", "starting_structure": "a calculated one from the Alexandria database"}, "ground_state": {"method": "r²SCAN", "program": "dft", "energy_above_hull_meV_per_atom": 39, "band_gap_eV": 1.97, "magnetic_order": "none"}, "notes_on_the_results": {"notes": ["The gap with spin–orbit coupling is HSE06's, less the 0.01 eV that the coupling takes from the gap in r²SCAN on this structure."]}, "run_times": {"this_property": ["HSE06 single point with band energies (10 atoms, 48 k-points, bands at 6 k-points): 12 s on 16 vCPUs (Intel Xeon).", "r²SCAN+SOC single point with band energies (10 atoms, 48 k-points, with a search for the band edges over many further k-points): 23 s on 16 vCPUs (Intel Xeon).", "Together these used 9.3 vCPU-minutes.", "Of these, the runs added for a study of the band edges with spin–orbit coupling (methods run: r²SCAN+SOC) used 6.1 vCPU-minutes.", "A calculation may also rest on runs that weren't added for it."]}}